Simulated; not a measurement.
{"formula": "TaNiIr", "space_group": "P6_3/mmc", "property": "orbital make-up of the electronic states", "method": {"name": "r²SCAN, with Löwdin's projections of the states", "program": "our DFT code", "known_error": "In our tests on 61 crystals, our DFT code and VASP agreed within 0.05 eV on a centre and 1 point on a share nine times in ten, but another choice of orbitals often changes a share by 10 to 60% of itself, and typically moves a centre by 0.1 eV, or by 0.3 for an early metal's d and 0.7 for a metal's p."}, "notes": ["Our DFT code projects the states on free atoms' orbitals, made orthogonal by Löwdin's method, and our own script averages over energy, so counts and shares are approximate.", "A shell's centre is the mean energy of the middle 80% of its filled states, over all its element's atoms, and its marks are the means around their 10% and 90% points. Its count includes its share of the bonds, so a formally empty shell has one too.", "Energies are from the Fermi level, and states are counted down to −12 eV, or −17 for Ta 5d. A shell may have gaps between its marks, so its centre is a mean and needn't be a level. Weight in a distant band can pull a mark far out, and the centre too.", "Densities of states are of both spins, and are converged to about 5%, except beside narrow peaks and in dips. Those at the Fermi level are averaged over about 0.1 eV, so beside a steep edge they take in its tail.", "The rest of the states lies in shells that aren't named, such as most elements' outer s, or in no orbital, as between the atoms. Most metals' empty p shells aren't projected on, so their neighbours' counts and shares take in part of that weight.", "These states are calculated without spin–orbit coupling, which would split Ir 5d and Ta 5d."], "structure": {"cell": {"a": 4.248, "c": 5.357}, "sites": [["Ta", "2c", "1/3", "2/3", 0.25], ["Ni", "2d", "1/3", "2/3", 0.75], ["Ir", "2a", 0, 0, 0]], "relaxed_in": "r²SCAN", "starting_structure": "a calculated one from the Alexandria database"}, "values": {"filled_shells": {"Ta 5d": {"electrons_per_atom": 4.0, "centre_eV": -3.96, "lower_mark_eV": -6.4, "upper_mark_eV": -1.3}, "Ni 3d": {"electrons_per_atom": 8.8, "centre_eV": -2.91, "lower_mark_eV": -4.8, "upper_mark_eV": -1.6}, "Ir 5d": {"electrons_per_atom": 7.9, "centre_eV": -4.03, "lower_mark_eV": -6.2, "upper_mark_eV": -1.5}}, "states_at_the_fermi_level_per_eV_per_atom": 0.21, "mean_states_per_eV_per_atom_in_ranges_from_the_fermi_level": {"−1.5 to 0 eV": 0.49, "−0.3 to 0 eV": 0.27, "0 to 0.3 eV": 0.3, "0 to 1.5 eV": 0.81}, "shares_at_the_fermi_level_percent": {"Ir 5d": 34, "Ta 5d": 32, "Ni 3d": 16, "the rest": 18}, "states_at_the_fermi_level_per_eV_per_atom_of_its_element": {"Ta 5d": 0.2, "Ni 3d": 0.1, "Ir 5d": 0.21}}, "ground_state": {"method": "r²SCAN", "program": "our DFT code", "energy_above_hull_meV_per_atom": 33, "magnetic_order": "none"}, "notes_on_the_results": {"notes": ["Within 1.5 eV of the Fermi level the density of states, per eV and atom and averaged over about 0.1 eV, is highest (1.94) at +0.55 eV. It stays above half of that from +0.38 to +0.83 eV. Within 1.5 eV of the Fermi level it is lowest (0.20) at +0.05 eV."]}, "run_times": {"this_property": ["Our DFT code, r²SCAN single point with density of states (6 atoms, 700 k-points, 3,888-point k-mesh for the density of states): 35 s on 4 vCPUs (AMD EPYC)."]}}